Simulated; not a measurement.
{"formula": "Mg5IrAg", "space_group": "P4/mmm", "property": "Bader charges", "method": {"name": "r²SCAN, with Bader's analysis of the density", "program": "our DFT code", "known_error": "In our tests on over 100 crystals, our DFT code's and VASP's mean charges of an element differed by 0.01 e in the median, and by about 0.3 e at most, in perchlorates, where our DFT code's match a calculation with all the electrons."}, "notes": ["A Bader charge is not an oxidation state: in a salt it's usually smaller, and in an alloy it also counts how the atoms share the space.", "Our own script averages the atoms' charges, and gives any maximum of the density on a bond between two like atoms of a non-metal or metalloid to those atoms.", "Electrons between the atoms, as in an electride, count as an atom's unless the density has a maximum there.", "The values leave out spin–orbit coupling."], "values": {"mean_charges_e": {"Mg": 1.46, "Ir": -4.77, "Ag": -2.54}, "mean_basin_volumes_Å3": {"Mg": 7.4, "Ir": 57.2, "Ag": 42.9}}, "structure": {"cell": {"a": 4.601, "c": 6.467}, "sites": [["Mg", "1a", 0, 0, 0], ["Mg", "4i", 0, 0.5, 0.2851], ["Ir", "1b", 0, 0, 0.5], ["Ag", "1c", 0.5, 0.5, 0]], "relaxed_in": "r²SCAN", "starting_structure": "a calculated one from the Alexandria database"}, "ground_state": {"method": "r²SCAN", "program": "our DFT code", "energy_above_hull_meV_per_atom": 63, "magnetic_order": "none"}, "run_times": {"this_property": ["Our DFT code, r²SCAN single point with Bader charges (7 atoms, 640 k-points): 12 s on 4 vCPUs (AMD EPYC)."]}}